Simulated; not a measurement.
{"material": "amorphous Nb₀.₆Ge₀.₄O₂.₃ on Si", "family": "amorphous insulators on silicon, germanium and other cubic channels", "design": {"channel": "Si", "host": "Nb", "guest": "Ge", "share": 0.4, "nitrogen": 0}, "what": "one periodic stack of amorphous Nb₀.₆Ge₀.₄O₂.₃ and Si(001), with two interfaces", "formula": "Nb20Ge13O92Si88", "method": "A stack is periodic, with two abrupt interfaces on Si(001), and has no native oxide, interlayer, hydrogen or fixed charge. The insulator has just enough extra anions to take the electrons of the faces' cut bonds. The insulator was melted and quenched between the faces by the learned potential PET-MAD, with every mass set to 25 u, under restraints that keep the channel whole, its back bonds free of anions, the anions apart and the film unpolarised. Then r²SCAN relaxed it for up to about eight steps at one k-point, with the channel's inner planes held, and lined up the two sides by the potentials at their atoms. The insulator's edges are medians over 6 cells of the glass alone, which PET-MAD quenched and r²SCAN relaxed. They are from PBE0 with 1/ε∞ of exact exchange, in one snapshot of PET-MAD's zero-point and 300 K vibrations. The channel's edges are HSE06's at r²SCAN's lattice, with the valence edge raised as spin–orbit coupling raises r²SCAN's. The code is our DFT code, but for the channel's lattice and spin–orbit shift and the glass's ε∞, which are VASP's.", "check_against_measurements": {"summary": "This method failed its check, against internal photoemission from one group on 12 channels and photoemission from seven groups on silicon. Between channels, a change in the insulator's conduction edge over the channel's valence edge was 0.68 eV off (root mean square), where 0.5 was allowed and predicting no change gives 0.70. A change of insulator was 0.69 eV off for electrons, against 0.64, and 0.87 for holes, against 0.92. Without silica, both were about twice as far off as predicting no change. Against internal photoemission, the conduction edges of insulators other than silica lay 0.5 eV too low on silicon, on average, and 0.5 eV too high on germanium. Barriers for holes were 0.7 eV too high on average, and Al₂O₃'s and HfO₂'s on silicon 0.9 to 2.3 eV too high. Nine of the alloy channels weren't compared, SiGe among them. The channel's gap, which the barrier for electrons subtracts, is unchecked, as are the density, the permittivity and the bonds.", "properties": {}}, "caveats": ["The potential feels no long-range field, and it sets where the ions near the interface end up, and so the interface's dipole. Melting eight pairs again in r²SCAN moved their mean barriers by up to 0.7 eV, and the standard errors leave that out.", "A stack has a gap if r²SCAN gives it over 0.3 eV at its one k-point. The others are averaged in, and the mean is unsound if they are the majority.", "By our own rule, a cell is partly crystallised if its cations' strongest Bragg peak is over half a perfect crystal's. Glassy ones have 0.15 to 0.4 of it, and some lie between.", "The hybrid's gaps of these glasses can miss those of real films by about 2 eV either way. Silica's is 9.9 eV against a measured 8.9 (Afanas'ev and Stesmans, 2000)."], "this_stack": {"electron_barrier_ev": 1.017, "hole_barrier_ev": 4.052, "r2scan_gap_at_one_k_point_ev": 0.275}, "mean_of_all_stacks": {"electron_barrier_ev": 1.061, "hole_barrier_ev": 4.006, "percent_with_a_gap": 50.0}, "partly_crystallised": false, "strongest_bragg_peak_of_the_cations": 0.299, "mean_atom_of_the_channel_faces": {"bonds_to_insulator_anions": 2.125, "bonds_to_insulator_cations": 0.0, "bonds_along_the_face": 0.0, "share_with_under_four_bonds": 0.0}, "largest_force_left_ev_angstrom": 0.118, "quench_ps": 14.7, "structure_from_learned_potential": {"lattice_angstrom": [[10.88, 0.0, 0.0], [0.0, 10.88, 0.0], [0.0, 0.0, 33.183]], "sites_fractional": [["Si", 0.0193, 0.0037, 0.3934], ["Si", 0.2131, 0.2151, 0.4155], ["Si", 0.9803, 0.4872, 0.4123], ["Si", 0.3173, 0.7699, 0.4305], ["Si", 0.4774, 0.9957, 0.4059], ["Si", 0.778, 0.2775, 0.4071], ["Si", 0.5326, 0.5273, 0.4085], ["Si", 0.7314, 0.7431, 0.4165], ["Si", 0.1268, 0.3776, 0.3738], ["Si", 0.3698, 0.1388, 0.3691], ["Si", 0.1419, 0.8608, 0.3635], ["Si", 0.3742, 0.6365, 0.3735], ["Si", 0.6329, 0.3834, 0.3671], ["Si", 0.8752, 0.1328, 0.3637], ["Si", 0.6254, 0.8778, 0.3708], ["Si", 0.8757, 0.6357, 0.3726], ["Si", 0.0069, 0.2583, 0.3272], ["Si", 0.2544, 0.0035, 0.3269], ["Si", 0.0006, 0.7485, 0.3276], ["Si", 0.2525, 0.5031, 0.3317], ["Si", 0.5025, 0.2563, 0.3286], ["Si", 0.7478, 0.0003, 0.3278], ["Si", 0.4998, 0.7528, 0.3291], ["Si", 0.7575, 0.5088, 0.3278], ["Si", 0.125, 0.125, 0.2869], ["Si", 0.375, 0.375, 0.2869], ["Si", 0.125, 0.625, 0.2869], ["Si", 0.375, 0.875, 0.2869], ["Si", 0.625, 0.125, 0.2869], ["Si", 0.875, 0.375, 0.2869], ["Si", 0.625, 0.625, 0.2869], ["Si", 0.875, 0.875, 0.2869], ["Si", 0.0, 0.0, 0.2459], ["Si", 0.25, 0.25, 0.2459], ["Si", 0.0, 0.5, 0.2459], ["Si", 0.25, 0.75, 0.2459], ["Si", 0.5, 0.0, 0.2459], ["Si", 0.75, 0.25, 0.2459], ["Si", 0.5, 0.5, 0.2459], ["Si", 0.75, 0.75, 0.2459], ["Si", 0.125, 0.375, 0.2049], ["Si", 0.375, 0.125, 0.2049], ["Si", 0.125, 0.875, 0.2049], ["Si", 0.375, 0.625, 0.2049], ["Si", 0.625, 0.375, 0.2049], ["Si", 0.875, 0.125, 0.2049], ["Si", 0.625, 0.875, 0.2049], ["Si", 0.875, 0.625, 0.2049], ["Si", 0.0, 0.25, 0.1639], ["Si", 0.25, 0.0, 0.1639], ["Si", 0.0, 0.75, 0.1639], ["Si", 0.25, 0.5, 0.1639], ["Si", 0.5, 0.25, 0.1639], ["Si", 0.75, 0.0, 0.1639], ["Si", 0.5, 0.75, 0.1639], ["Si", 0.75, 0.5, 0.1639], ["Si", 0.125, 0.125, 0.1229], ["Si", 0.375, 0.375, 0.1229], ["Si", 0.125, 0.625, 0.1229], ["Si", 0.375, 0.875, 0.1229], ["Si", 0.625, 0.125, 0.1229], ["Si", 0.875, 0.375, 0.1229], ["Si", 0.625, 0.625, 0.1229], ["Si", 0.875, 0.875, 0.1229], ["Si", 0.0045, 0.9941, 0.0812], ["Si", 0.2529, 0.2465, 0.0803], ["Si", 0.0026, 0.4928, 0.0823], ["Si", 0.2519, 0.7475, 0.0819], ["Si", 0.5005, 0.9987, 0.0826], ["Si", 0.7475, 0.249, 0.081], ["Si", 0.5029, 0.4962, 0.0794], ["Si", 0.7499, 0.746, 0.0814], ["Si", 0.1226, 0.3649, 0.0394], ["Si", 0.3761, 0.1174, 0.0391], ["Si", 0.1242, 0.8636, 0.0389], ["Si", 0.3757, 0.6235, 0.0399], ["Si", 0.6215, 0.3663, 0.0357], ["Si", 0.8692, 0.1119, 0.0429], ["Si", 0.6151, 0.8645, 0.0431], ["Si", 0.8681, 0.6069, 0.042], ["Si", 0.9768, 0.2462, 0.0016], ["Si", 0.2817, 0.9603, 0.0003], ["Si", 0.0033, 0.7157, 0.0016], ["Si", 0.2201, 0.5208, 0.0013], ["Si", 0.5211, 0.2125, 0.9949], ["Si", 0.7247, 0.0035, 0.0022], ["Si", 0.4751, 0.7438, 0.9883], ["Si", 0.7769, 0.4589, 0.9951], ["Nb", 0.4329, 0.9621, 0.5594], ["O", 0.068, 0.2256, 0.8821], ["Nb", 0.6518, 0.2177, 0.8463], ["O", 0.4713, 0.4412, 0.9089], ["Ge", 0.6692, 0.6146, 0.7997], ["O", 0.3997, 0.1478, 0.771], ["O", 0.313, 0.8067, 0.5371], ["Ge", 0.5328, 0.0679, 0.7589], ["O", 0.962, 0.3328, 0.8121], ["O", 0.6077, 0.1545, 0.722], ["O", 0.5356, 0.2025, 0.6389], ["O", 0.7202, 0.2773, 0.797], ["O", 0.7444, 0.4989, 0.9488], ["Nb", 0.3865, 0.2925, 0.9024], ["O", 0.7011, 0.5162, 0.84], ["Nb", 0.2573, 0.9724, 0.8518], ["Nb", 0.1248, 0.9363, 0.7523], ["O", 0.9011, 0.1989, 0.7411], ["Ge", 0.8567, 0.3219, 0.7726], ["O", 0.6328, 0.8435, 0.8983], ["O", 0.7422, 0.0402, 0.5043], ["O", 0.0185, 0.9852, 0.7097], ["O", 0.5414, 0.8338, 0.5343], ["O", 0.526, 0.4253, 0.6966], ["O", 0.4306, 0.8919, 0.8413], ["O", 0.2874, 0.4936, 0.6896], ["O", 0.0455, 0.2242, 0.659], ["O", 0.2378, 0.7792, 0.8307], ["O", 0.4905, 0.2595, 0.854], ["O", 0.2572, 0.3987, 0.8815], ["O", 0.1125, 0.62, 0.9889], ["O", 0.1834, 0.3865, 0.6093], ["Ge", 0.178, 0.3393, 0.5595], ["O", 0.7879, 0.8848, 0.8303], ["Nb", 0.0854, 0.3686, 0.85], ["O", 0.6671, 0.0681, 0.8751], ["O", 0.2101, 0.9841, 0.5067], ["O", 0.3636, 0.9073, 0.4189], ["Nb", 0.4246, 0.4305, 0.5015], ["O", 0.2831, 0.4784, 0.9599], ["Ge", 0.1612, 0.8235, 0.5071], ["O", 0.2725, 0.499, 0.48], ["O", 0.3768, 0.6581, 0.7746], ["Ge", 0.897, 0.7813, 0.8116], ["O", 0.5162, 0.9711, 0.605], ["O", 0.8791, 0.3792, 0.4218], ["O", 0.1981, 0.2779, 0.8124], ["O", 0.2501, 0.2396, 0.9394], ["O", 0.2213, 0.2207, 0.4654], ["O", 0.4937, 0.0852, 0.5277], ["O", 0.7314, 0.3168, 0.8836], ["Nb", 0.3443, 0.5672, 0.9121], ["O", 0.7898, 0.6689, 0.896], ["Nb", 0.1689, 0.3907, 0.6672], ["O", 0.1416, 0.3147, 0.7254], ["O", 0.934, 0.9362, 0.427], ["O", 0.1249, 0.5312, 0.8279], ["Ge", 0.3983, 0.8484, 0.7109], ["Nb", 0.0379, 0.164, 0.7085], ["O", 0.8813, 0.3533, 0.9872], ["O", 0.4001, 0.875, 0.9878], ["O", 0.7638, 0.3361, 0.6724], ["O", 0.5285, 0.0608, 0.4472], ["Nb", 0.3875, 0.1, 0.6395], ["Ge", 0.8503, 0.5021, 0.6897], ["O", 0.2163, 0.0015, 0.9592], ["O", 0.3598, 0.4062, 0.7595], ["O", 0.5889, 0.5511, 0.7596], ["Nb", 0.627, 0.9151, 0.8487], ["O", 0.637, 0.6266, 0.4242], ["Nb", 0.4306, 0.549, 0.731], ["O", 0.2485, 0.8383, 0.7325], ["Ge", 0.1329, 0.6708, 0.8527], ["Ge", 0.4057, 0.7294, 0.8219], ["O", 0.8125, 0.6734, 0.7846], ["Nb", 0.6127, 0.1461, 0.4874], ["Nb", 0.6101, 0.2848, 0.683], ["O", 0.479, 0.5743, 0.5274], ["O", 0.9804, 0.095, 0.4847], ["O", 0.9933, 0.862, 0.5108], ["O", 0.4788, 0.4497, 0.446], ["O", 0.7698, 0.9405, 0.9597], ["O", 0.6257, 0.7251, 0.9739], ["O", 0.9121, 0.7457, 0.9635], ["O", 0.7698, 0.8101, 0.4587], ["O", 0.4227, 0.7211, 0.4624], ["O", 0.4185, 0.6815, 0.9465], ["Nb", 0.7514, 0.7745, 0.9397], ["O", 0.1151, 0.1037, 0.4117], ["O", 0.9488, 0.4588, 0.8837], ["O", 0.3309, 0.3518, 0.542], ["O", 0.188, 0.103, 0.7374], ["O", 0.3078, 0.0612, 0.5914], ["O", 0.1795, 0.0082, 0.8042], ["O", 0.9879, 0.7385, 0.8521], ["O", 0.1224, 0.6732, 0.5252], ["O", 0.129, 0.1911, 0.5475], ["O", 0.0005, 0.8427, 0.7768], ["Nb", 0.1417, 0.1231, 0.9241], ["O", 0.3767, 0.9616, 0.6743], ["O", 0.5529, 0.3042, 0.504], ["O", 0.6093, 0.0567, 0.8046], ["O", 0.1295, 0.9636, 0.8869], ["O", 0.3124, 0.1141, 0.8771], ["O", 0.4803, 0.2364, 0.9487], ["O", 0.0283, 0.5444, 0.4546], ["O", 0.8483, 0.4506, 0.7433], ["O", 0.0189, 0.1664, 0.9622], ["O", 0.1895, 0.7805, 0.4556], ["Ge", 0.1248, 0.5398, 0.4968], ["O", 0.5797, 0.7447, 0.816], ["Nb", 0.787, 0.4904, 0.8911], ["Nb", 0.8793, 0.9461, 0.481], ["Nb", 0.2702, 0.2622, 0.764], ["O", 0.7166, 0.2203, 0.4472], ["O", 0.0758, 0.4268, 0.5303], ["O", 0.5027, 0.9149, 0.7449], ["O", 0.2968, 0.2185, 0.664], ["Ge", 0.132, 0.124, 0.4997], ["O", 0.6333, 0.1149, 0.9895], ["Ge", 0.4423, 0.727, 0.5145], ["O", 0.0236, 0.4698, 0.6748], ["O", 0.4415, 0.7005, 0.6981], ["O", 0.188, 0.6477, 0.901], ["O", 0.4081, 0.6255, 0.8612]]}, "structure_after_r2scan": {"lattice_angstrom": [[10.88, 0.0, 0.0], [0.0, 10.88, 0.0], [0.0, 0.0, 33.183]], "sites_fractional": [["Si", 0.0142, 0.0066, 0.3955], ["Si", 0.2113, 0.2152, 0.4143], ["Si", 0.9759, 0.486, 0.4105], ["Si", 0.3276, 0.7626, 0.4325], ["Si", 0.4752, 0.9912, 0.4051], ["Si", 0.7762, 0.2776, 0.4081], ["Si", 0.5334, 0.5244, 0.4089], ["Si", 0.7289, 0.7411, 0.4163], ["Si", 0.1241, 0.3763, 0.3737], ["Si", 0.3703, 0.1396, 0.3698], ["Si", 0.1288, 0.8734, 0.3589], ["Si", 0.3739, 0.6345, 0.3738], ["Si", 0.6321, 0.3812, 0.3669], ["Si", 0.8718, 0.1335, 0.3643], ["Si", 0.6254, 0.8766, 0.3712], ["Si", 0.8714, 0.6345, 0.3726], ["Si", 0.0056, 0.2562, 0.3274], ["Si", 0.259, 0.0063, 0.3266], ["Si", 0.9967, 0.7428, 0.3271], ["Si", 0.2513, 0.5016, 0.3317], ["Si", 0.5022, 0.255, 0.3283], ["Si", 0.7474, 0.9989, 0.328], ["Si", 0.4999, 0.7519, 0.3295], ["Si", 0.7561, 0.5076, 0.3276], ["Si", 0.125, 0.125, 0.2869], ["Si", 0.375, 0.375, 0.2869], ["Si", 0.125, 0.625, 0.2869], ["Si", 0.375, 0.875, 0.2869], ["Si", 0.625, 0.125, 0.2869], ["Si", 0.875, 0.375, 0.2869], ["Si", 0.625, 0.625, 0.2869], ["Si", 0.875, 0.875, 0.2869], ["Si", 0.0, 0.0, 0.2459], ["Si", 0.25, 0.25, 0.2459], ["Si", 0.0, 0.5, 0.2459], ["Si", 0.25, 0.75, 0.2459], ["Si", 0.5, 0.0, 0.2459], ["Si", 0.75, 0.25, 0.2459], ["Si", 0.5, 0.5, 0.2459], ["Si", 0.75, 0.75, 0.2459], ["Si", 0.125, 0.375, 0.2049], ["Si", 0.375, 0.125, 0.2049], ["Si", 0.125, 0.875, 0.2049], ["Si", 0.375, 0.625, 0.2049], ["Si", 0.625, 0.375, 0.2049], ["Si", 0.875, 0.125, 0.2049], ["Si", 0.625, 0.875, 0.2049], ["Si", 0.875, 0.625, 0.2049], ["Si", 0.0, 0.25, 0.1639], ["Si", 0.25, 0.0, 0.1639], ["Si", 0.0, 0.75, 0.1639], ["Si", 0.25, 0.5, 0.1639], ["Si", 0.5, 0.25, 0.1639], ["Si", 0.75, 0.0, 0.1639], ["Si", 0.5, 0.75, 0.1639], ["Si", 0.75, 0.5, 0.1639], ["Si", 0.125, 0.125, 0.1229], ["Si", 0.375, 0.375, 0.1229], ["Si", 0.125, 0.625, 0.1229], ["Si", 0.375, 0.875, 0.1229], ["Si", 0.625, 0.125, 0.1229], ["Si", 0.875, 0.375, 0.1229], ["Si", 0.625, 0.625, 0.1229], ["Si", 0.875, 0.875, 0.1229], ["Si", 0.004, 0.9957, 0.0817], ["Si", 0.2519, 0.2481, 0.0812], ["Si", 0.0032, 0.493, 0.0828], ["Si", 0.251, 0.7492, 0.0823], ["Si", 0.4989, 0.0012, 0.0834], ["Si", 0.7473, 0.2509, 0.0815], ["Si", 0.5023, 0.4973, 0.0803], ["Si", 0.7494, 0.7482, 0.0823], ["Si", 0.1242, 0.3666, 0.0397], ["Si", 0.3756, 0.1222, 0.0403], ["Si", 0.125, 0.8686, 0.0394], ["Si", 0.3772, 0.6261, 0.0415], ["Si", 0.6228, 0.3717, 0.0361], ["Si", 0.87, 0.1153, 0.0435], ["Si", 0.6151, 0.8683, 0.0442], ["Si", 0.8712, 0.613, 0.0437], ["Si", 0.9746, 0.2531, 0.0033], ["Si", 0.2809, 0.9682, 0.0017], ["Si", 0.0104, 0.7169, 0.0038], ["Si", 0.2253, 0.5229, 0.0042], ["Si", 0.5234, 0.2148, 0.9978], ["Si", 0.7254, 0.0073, 0.0047], ["Si", 0.4858, 0.7587, 0.9963], ["Si", 0.7812, 0.469, 0.9982], ["Nb", 0.4469, 0.9567, 0.5649], ["O", 0.0781, 0.2393, 0.8814], ["Nb", 0.6512, 0.2408, 0.8505], ["O", 0.4766, 0.451, 0.9134], ["Ge", 0.6925, 0.6411, 0.8077], ["O", 0.4141, 0.1997, 0.7614], ["O", 0.308, 0.8085, 0.5369], ["Ge", 0.5387, 0.0963, 0.7621], ["O", 0.9687, 0.3597, 0.8137], ["O", 0.6312, 0.1684, 0.7257], ["O", 0.5164, 0.2204, 0.6467], ["O", 0.7252, 0.2946, 0.8017], ["O", 0.7588, 0.5239, 0.9522], ["Nb", 0.3853, 0.3064, 0.9072], ["O", 0.721, 0.5245, 0.8418], ["Nb", 0.2714, 0.9892, 0.8569], ["Nb", 0.1385, 0.9577, 0.7579], ["O", 0.9038, 0.2132, 0.7469], ["Ge", 0.8587, 0.3418, 0.7759], ["O", 0.6433, 0.8606, 0.9038], ["O", 0.7391, 0.0335, 0.5037], ["O", 0.0251, 0.9941, 0.7162], ["O", 0.5371, 0.8102, 0.5463], ["O", 0.5309, 0.4424, 0.7059], ["O", 0.4458, 0.9081, 0.8497], ["O", 0.2637, 0.488, 0.6714], ["O", 0.0164, 0.213, 0.6609], ["O", 0.2531, 0.7969, 0.838], ["O", 0.491, 0.2831, 0.8569], ["O", 0.257, 0.4107, 0.8841], ["O", 0.117, 0.6197, 0.9907], ["O", 0.1411, 0.3783, 0.6018], ["Ge", 0.1591, 0.3311, 0.5531], ["O", 0.8004, 0.9145, 0.8379], ["Nb", 0.0951, 0.3873, 0.8524], ["O", 0.6681, 0.0938, 0.881], ["O", 0.2072, 0.9775, 0.4981], ["O", 0.362, 0.8998, 0.4165], ["Nb", 0.4147, 0.4238, 0.5005], ["O", 0.2929, 0.4839, 0.9628], ["Ge", 0.1614, 0.8183, 0.5054], ["O", 0.2693, 0.4969, 0.4764], ["O", 0.3999, 0.6855, 0.7821], ["Ge", 0.9118, 0.8109, 0.8212], ["O", 0.5293, 0.9956, 0.6093], ["O", 0.8765, 0.3789, 0.4233], ["O", 0.2067, 0.305, 0.81], ["O", 0.2442, 0.255, 0.9427], ["O", 0.2214, 0.2231, 0.4644], ["O", 0.4975, 0.0682, 0.5279], ["O", 0.7329, 0.3379, 0.8887], ["Nb", 0.3573, 0.5845, 0.9183], ["O", 0.7896, 0.6819, 0.8954], ["Nb", 0.1449, 0.388, 0.6594], ["O", 0.1372, 0.3269, 0.7218], ["O", 0.9374, 0.927, 0.4278], ["O", 0.133, 0.5543, 0.8324], ["Ge", 0.4028, 0.8678, 0.7162], ["Nb", 0.0323, 0.1723, 0.7117], ["O", 0.88, 0.3598, 0.9882], ["O", 0.3979, 0.8829, 0.9895], ["O", 0.7537, 0.352, 0.6715], ["O", 0.5252, 0.0544, 0.4469], ["Nb", 0.379, 0.1048, 0.6402], ["Ge", 0.8434, 0.5139, 0.6892], ["O", 0.2166, 0.0126, 0.9601], ["O", 0.3427, 0.4541, 0.756], ["O", 0.6111, 0.577, 0.7669], ["Nb", 0.6373, 0.9387, 0.8565], ["O", 0.636, 0.6238, 0.4246], ["Nb", 0.4593, 0.5785, 0.7406], ["O", 0.2543, 0.8504, 0.7371], ["Ge", 0.145, 0.6897, 0.8591], ["Ge", 0.4229, 0.7498, 0.8306], ["O", 0.8331, 0.7028, 0.7921], ["Nb", 0.6094, 0.1397, 0.4867], ["Nb", 0.6069, 0.2996, 0.6877], ["O", 0.4666, 0.5648, 0.5284], ["O", 0.9735, 0.0919, 0.4831], ["O", 0.9948, 0.8585, 0.5112], ["O", 0.4793, 0.4469, 0.4461], ["O", 0.7775, 0.9397, 0.9638], ["O", 0.6339, 0.7266, 0.9768], ["O", 0.9254, 0.7469, 0.9641], ["O", 0.7681, 0.806, 0.4587], ["O", 0.4343, 0.7305, 0.466], ["O", 0.4299, 0.693, 0.9525], ["Nb", 0.7617, 0.7741, 0.9442], ["O", 0.1155, 0.1, 0.414], ["O", 0.9635, 0.4716, 0.8882], ["O", 0.3158, 0.3514, 0.5409], ["O", 0.1898, 0.1235, 0.7415], ["O", 0.3082, 0.0413, 0.5925], ["O", 0.2197, 0.029, 0.8064], ["O", 0.0009, 0.7602, 0.8612], ["O", 0.124, 0.666, 0.5235], ["O", 0.1251, 0.1783, 0.5435], ["O", 0.0182, 0.8784, 0.7887], ["Nb", 0.14, 0.1354, 0.9264], ["O", 0.3781, 0.9741, 0.6778], ["O", 0.5385, 0.2925, 0.5037], ["O", 0.6, 0.0818, 0.81], ["O", 0.131, 0.9851, 0.8868], ["O", 0.3268, 0.129, 0.8829], ["O", 0.4775, 0.2436, 0.952], ["O", 0.0248, 0.5544, 0.4508], ["O", 0.8401, 0.4636, 0.7439], ["O", 0.0133, 0.1756, 0.9625], ["O", 0.1951, 0.7667, 0.4545], ["Ge", 0.1205, 0.5381, 0.4926], ["O", 0.5978, 0.7655, 0.8234], ["Nb", 0.8006, 0.504, 0.8948], ["Nb", 0.878, 0.9401, 0.4815], ["Nb", 0.2693, 0.2969, 0.7603], ["O", 0.7141, 0.2185, 0.4479], ["O", 0.0637, 0.4156, 0.521], ["O", 0.5003, 0.9425, 0.7502], ["O", 0.2685, 0.2164, 0.6576], ["Ge", 0.1294, 0.1166, 0.4949], ["O", 0.6316, 0.1145, 0.9897], ["Ge", 0.4358, 0.7207, 0.5186], ["O", 0.999, 0.4695, 0.6728], ["O", 0.4508, 0.719, 0.7043], ["O", 0.2025, 0.6659, 0.907], ["O", 0.4256, 0.6368, 0.8666]]}, "definitions": "The barrier for holes is the channel's valence edge less the insulator's, and that for electrons is the insulator's conduction edge less the channel's. By our own rule, the glass's valence edge passes over one filled level for every 20 anions, which in oxides usually puts it 0.2 to 0.7 eV under the highest, and with nitrogen can put it further. Its conduction edge passes over up to as many empty levels that are spread over fewer than ten atoms.", "run_times": ["r²SCAN and HSE06 on the channel's crystal in our DFT code (8 atoms): 26 s on 16 vCPUs (Intel Xeon).", "melt, quench and vibrations of the glass with PET-MAD, 6 runs (99 atoms): 2,229 to 2,612 s each on 4 vCPUs (AMD EPYC).", "r²SCAN relaxation of the glass in our DFT code, 6 runs (99 atoms): 161 to 704 s each on 16 vCPUs (AMD EPYC, Intel Xeon).", "levels of the glass in our DFT code, once with HSE06 and twice with dielectric-dependent PBE0, 6 runs (99 atoms): 422 to 892 s each on 16 vCPUs (AMD EPYC, Intel Xeon).", "melt and quench of the insulator on the channel with PET-MAD, 10 runs (213 atoms): 1,018 to 1,329 s each on 16 vCPUs (AMD EPYC).", "r²SCAN relaxation of the stack in our DFT code, 10 runs (213 atoms): 157 to 333 s each on 16 vCPUs (AMD EPYC, Intel Xeon)."]}